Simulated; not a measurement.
{"material": "amorphous Si₀.₉Al₀.₁O₁.₆₇N₀.₁₉ on 4H-SiC", "family": "amorphous insulators on GaN and silicon carbide", "design": {"channel": "4H-SiC", "host": "Si", "guest": "Al", "share": 0.1, "nitrogen": 0.1}, "what": "one cell of amorphous Si₀.₉Al₀.₁O₁.₆₇N₀.₁₉", "formula": "Al4N8O68Si37", "method": "Quenched from the melt with the learned potential PET-MAD, which also gave the vibrations, and relaxed with its cell in r²SCAN (our DFT code). The gap with vibrations is from one snapshot, so its difference from the gap at rest is noisy. A gap is at Γ. It passes over one filled level for every 20 anions, and up to as many empty ones that are spread over fewer than ten atoms. The optical permittivity is from r²SCAN in VASP.", "check_against_measurements": {"summary": "Barriers for holes were compared with 18 photoemission values from three groups, mostly of simple oxides on GaN. A change of insulator within one group's values was 0.63 eV off, against 1.03 eV for predicting no change, but among the metal oxides alone it was hardly better than predicting no change. Barriers for electrons failed the same check (1.6 eV off, no better than no change), and oxynitrides, the interface's own dipole and the other properties are unchecked.", "properties": {"barrier for holes": {"bar": "missed, with an error in a change of 0.63 eV, where 0.5 was allowed and predicting no change gives 1.03", "least_change_taken_as_resolved": "0.65 eV"}}, "failed": {"barrier for electrons": "an error in a change of 1.63 eV, against a bar of 0.50 and 1.60 for predicting no change"}}, "known_limit": "Against 12 measured cases on GaN and SiC, ten of this method's conduction edges were within about 0.8 eV, as often high as low. MgO's was about 3 eV too low, and that of an oxide of Al and Ti 1.5 eV too high. So a change in the barrier for electrons between insulators was no better than predicting none.", "caveats": ["By our own rule, a cell is partly crystallised if its cations' strongest Bragg peak is over half a perfect crystal's. Glassy ones have 0.15 to 0.4 of it, and some lie between.", "The hybrid's gaps of these glasses can miss those of real films by about 2 eV either way. Silica's is 9.9 eV against a measured 8.9 (Afanas'ev and Stesmans, 2000), and MgO's barriers on GaN are 2.3 eV for holes and 0.1 for electrons, against a measured 1.2 and 2.8 (Supardan and colleagues, 2019)."], "quench_ps": 13.8, "partly_crystallised": false, "density_g_cm3": 2.329, "optical_permittivity_zz": 2.331, "gap_ev": {"r2scan": 5.417, "hse06": 6.448, "dielectric_dependent_pbe0": 8.951, "dielectric_dependent_pbe0_with_vibrations": 7.873}, "cations": {"Al": {"anions_around": 4.0, "median_bond_angstrom": 1.743}, "Si": {"anions_around": 3.946, "median_bond_angstrom": 1.624}}, "largest_force_left_ev_angstrom": 0.048, "structure_from_learned_potential": {"lattice_angstrom": [[11.848, 0.0, 0.0], [0.0, 11.848, 0.0], [0.0, 0.0, 11.848]], "sites_fractional": [["O", 0.232, 0.8691, 0.1316], ["Al", 0.1532, 0.7295, 0.8563], ["O", 0.2702, 0.0246, 0.9877], ["O", 0.7441, 0.9688, 0.7845], ["Si", 0.8642, 0.9557, 0.8441], ["O", 0.9873, 0.5603, 0.2556], ["Si", 0.085, 0.3302, 0.7088], ["O", 0.6335, 0.1497, 0.9592], ["Si", 0.5483, 0.1736, 0.8524], ["O", 0.0858, 0.119, 0.8891], ["O", 0.0713, 0.0179, 0.0757], ["Si", 0.544, 0.3673, 0.1941], ["O", 0.5312, 0.8012, 0.4028], ["Si", 0.6536, 0.5728, 0.289], ["O", 0.1441, 0.8448, 0.3278], ["O", 0.6979, 0.723, 0.5287], ["Si", 0.081, 0.5544, 0.1531], ["Si", 0.4705, 0.779, 0.9195], ["N", 0.8632, 0.8209, 0.9091], ["Si", 0.0218, 0.3648, 0.4843], ["O", 0.3659, 0.8764, 0.699], ["O", 0.4534, 0.9046, 0.9635], ["N", 0.5674, 0.5689, 0.4111], ["O", 0.9775, 0.2209, 0.0643], ["O", 0.7639, 0.2951, 0.544], ["Si", 0.0697, 0.5148, 0.9047], ["O", 0.4119, 0.496, 0.8932], ["O", 0.2219, 0.8759, 0.5319], ["Si", 0.3255, 0.5876, 0.9439], ["O", 0.8416, 0.72, 0.7088], ["O", 0.7777, 0.3898, 0.7754], ["Si", 0.0748, 0.0721, 0.7603], ["O", 0.5059, 0.3026, 0.8616], ["O", 0.205, 0.3573, 0.652], ["O", 0.6884, 0.84, 0.0656], ["O", 0.6091, 0.2542, 0.1586], ["O", 0.9219, 0.8136, 0.3082], ["Si", 0.7572, 0.4535, 0.8928], ["Si", 0.4565, 0.4648, 0.3954], ["O", 0.8833, 0.0503, 0.9442], ["O", 0.2539, 0.2501, 0.4569], ["O", 0.7968, 0.5293, 0.5949], ["Si", 0.2567, 0.376, 0.5186], ["Si", 0.8724, 0.6918, 0.8444], ["O", 0.3495, 0.9245, 0.3541], ["Al", 0.9801, 0.2003, 0.2289], ["Si", 0.8831, 0.9379, 0.261], ["Si", 0.3086, 0.572, 0.2059], ["O", 0.9169, 0.4218, 0.4239], ["O", 0.7941, 0.5873, 0.8815], ["O", 0.1671, 0.7773, 0.7209], ["N", 0.191, 0.5835, 0.9032], ["Si", 0.9328, 0.3635, 0.0719], ["O", 0.4045, 0.5144, 0.2749], ["O", 0.1933, 0.4966, 0.2018], ["Si", 0.2321, 0.8824, 0.6669], ["Si", 0.7776, 0.6566, 0.6101], ["O", 0.4647, 0.0915, 0.0852], ["O", 0.8789, 0.9187, 0.1244], ["O", 0.6301, 0.4611, 0.9381], ["O", 0.5396, 0.777, 0.8025], ["Si", 0.2229, 0.9257, 0.4063], ["Si", 0.1871, 0.7761, 0.2185], ["O", 0.131, 0.8488, 0.9376], ["Si", 0.4791, 0.8988, 0.3236], ["Si", 0.4921, 0.8273, 0.683], ["N", 0.3722, 0.447, 0.502], ["O", 0.4679, 0.3862, 0.0776], ["O", 0.1817, 0.0048, 0.7108], ["O", 0.4989, 0.8589, 0.1934], ["O", 0.4352, 0.0981, 0.8647], ["O", 0.7602, 0.9465, 0.3235], ["Si", 0.564, 0.6964, 0.4813], ["O", 0.6306, 0.4721, 0.2002], ["Si", 0.7402, 0.1716, 0.5005], ["Si", 0.5945, 0.1386, 0.0903], ["N", 0.9082, 0.3498, 0.2125], ["O", 0.967, 0.9854, 0.7558], ["O", 0.1021, 0.6917, 0.1448], ["O", 0.4941, 0.7181, 0.5974], ["O", 0.8309, 0.3825, 0.9854], ["Si", 0.8232, 0.8184, 0.0521], ["N", 0.0269, 0.4754, 0.04], ["Si", 0.1523, 0.1842, 0.3942], ["Al", 0.8204, 0.3904, 0.6375], ["O", 0.7137, 0.1644, 0.3676], ["Si", 0.5859, 0.7755, 0.1279], ["N", 0.7938, 0.5706, 0.311], ["Si", 0.1745, 0.9376, 0.0294], ["O", 0.9793, 0.3769, 0.6214], ["O", 0.8584, 0.6987, 0.1053], ["O", 0.6748, 0.0593, 0.1653], ["O", 0.1709, 0.051, 0.4105], ["Si", 0.5039, 0.4098, 0.9463], ["O", 0.5062, 0.3504, 0.3264], ["O", 0.6083, 0.1381, 0.7365], ["Si", 0.8879, 0.4641, 0.2979], ["O", 0.0013, 0.6357, 0.8528], ["O", 0.1211, 0.2153, 0.266], ["O", 0.5741, 0.9297, 0.648], ["O", 0.3427, 0.5919, 0.0774], ["Si", 0.6693, 0.0247, 0.682], ["O", 0.9353, 0.0657, 0.2712], ["O", 0.5278, 0.7098, 0.0219], ["Al", 0.8836, 0.6849, 0.2499], ["O", 0.0341, 0.2311, 0.4595], ["O", 0.1364, 0.4334, 0.4665], ["Si", 0.404, 0.0298, 0.978], ["O", 0.2858, 0.6939, 0.2634], ["O", 0.3501, 0.7163, 0.8957], ["O", 0.6313, 0.6898, 0.2216], ["Si", 0.6735, 0.0481, 0.3019], ["O", 0.0588, 0.1964, 0.7022], ["O", 0.5484, 0.0151, 0.3448], ["Si", 0.0008, 0.1, 0.9931], ["O", 0.0582, 0.4026, 0.8235], ["N", 0.7467, 0.0587, 0.5722]]}, "structure_after_r2scan": {"lattice_angstrom": [[12.282, 0.004, 0.175], [0.004, 11.456, -0.321], [0.175, -0.321, 11.903]], "sites_fractional": [["O", 0.206, 0.909, 0.151], ["Al", 0.2004, 0.731, 0.8605], ["O", 0.2633, 0.0518, 0.9994], ["O", 0.7613, 0.9589, 0.7695], ["Si", 0.871, 0.9519, 0.8368], ["O", 0.9817, 0.5814, 0.2536], ["Si", 0.0884, 0.3249, 0.6996], ["O", 0.6299, 0.1153, 0.9603], ["Si", 0.5521, 0.1476, 0.8566], ["O", 0.0802, 0.1321, 0.8809], ["O", 0.0562, 0.0258, 0.061], ["Si", 0.5543, 0.3701, 0.1827], ["O", 0.5215, 0.7995, 0.4228], ["Si", 0.6595, 0.5761, 0.2931], ["O", 0.1549, 0.8249, 0.3398], ["O", 0.6935, 0.7156, 0.5376], ["Si", 0.0785, 0.5663, 0.1546], ["Si", 0.457, 0.7737, 0.94], ["N", 0.8659, 0.8205, 0.9071], ["Si", 0.03, 0.3818, 0.4831], ["O", 0.3749, 0.8833, 0.6957], ["O", 0.4183, 0.8969, 0.9948], ["N", 0.5662, 0.5662, 0.4075], ["O", 0.9721, 0.2321, 0.0604], ["O", 0.7937, 0.2817, 0.5455], ["Si", 0.0683, 0.5115, 0.9006], ["O", 0.4185, 0.482, 0.8833], ["O", 0.2267, 0.8788, 0.537], ["Si", 0.3185, 0.5594, 0.938], ["O", 0.8476, 0.7101, 0.7051], ["O", 0.8001, 0.3797, 0.7838], ["Si", 0.0776, 0.069, 0.7553], ["O", 0.5122, 0.2811, 0.8694], ["O", 0.2041, 0.3532, 0.6409], ["O", 0.6812, 0.8293, 0.0573], ["O", 0.6216, 0.2552, 0.1429], ["O", 0.9256, 0.8346, 0.2944], ["Si", 0.7617, 0.4543, 0.8959], ["Si", 0.4492, 0.4716, 0.3859], ["O", 0.8816, 0.0605, 0.9319], ["O", 0.2505, 0.2551, 0.4347], ["O", 0.782, 0.5152, 0.6003], ["Si", 0.2567, 0.381, 0.5098], ["Si", 0.8754, 0.6842, 0.8402], ["O", 0.3493, 0.9239, 0.3619], ["Al", 0.9799, 0.2114, 0.2251], ["Si", 0.8719, 0.9536, 0.2533], ["Si", 0.3016, 0.5737, 0.1994], ["O", 0.9326, 0.4492, 0.4294], ["O", 0.7842, 0.5937, 0.8815], ["O", 0.1949, 0.7679, 0.7238], ["N", 0.1914, 0.5728, 0.8912], ["Si", 0.931, 0.3765, 0.0751], ["O", 0.3897, 0.5378, 0.2834], ["O", 0.1809, 0.5161, 0.2193], ["Si", 0.2452, 0.8812, 0.6696], ["Si", 0.7738, 0.6493, 0.6118], ["O", 0.4568, 0.1063, 0.0881], ["O", 0.8576, 0.9346, 0.1175], ["O", 0.6333, 0.4552, 0.9255], ["O", 0.5218, 0.7819, 0.822], ["Si", 0.2248, 0.9223, 0.4118], ["Si", 0.1863, 0.7891, 0.2103], ["O", 0.1576, 0.852, 0.9415], ["Si", 0.4767, 0.8957, 0.3407], ["Si", 0.4927, 0.8216, 0.6962], ["N", 0.3722, 0.4486, 0.4963], ["O", 0.4825, 0.3934, 0.0728], ["O", 0.1898, 0.0034, 0.7212], ["O", 0.5046, 0.8576, 0.2093], ["O", 0.4412, 0.0712, 0.8677], ["O", 0.7525, 0.9492, 0.3184], ["Si", 0.563, 0.692, 0.4923], ["O", 0.6436, 0.471, 0.1999], ["Si", 0.7458, 0.1621, 0.4997], ["Si", 0.5884, 0.1292, 0.0909], ["N", 0.9126, 0.3631, 0.2167], ["O", 0.9779, 0.9738, 0.753], ["O", 0.1022, 0.7044, 0.1368], ["O", 0.4971, 0.7028, 0.6127], ["O", 0.8293, 0.4003, 0.9976], ["Si", 0.8146, 0.8207, 0.047], ["N", 0.0309, 0.4805, 0.0407], ["Si", 0.1496, 0.184, 0.3804], ["Al", 0.8346, 0.3846, 0.6443], ["O", 0.7021, 0.1689, 0.3738], ["Si", 0.5861, 0.7718, 0.1339], ["N", 0.7941, 0.5846, 0.3199], ["Si", 0.1708, 0.9574, 0.0334], ["O", 0.9878, 0.3836, 0.6211], ["O", 0.8531, 0.7039, 0.1039], ["O", 0.6466, 0.048, 0.1755], ["O", 0.1661, 0.0481, 0.4068], ["Si", 0.5119, 0.404, 0.94], ["O", 0.4947, 0.3576, 0.3042], ["O", 0.616, 0.1218, 0.7399], ["Si", 0.8929, 0.4818, 0.3067], ["O", 0.9902, 0.6131, 0.8481], ["O", 0.1184, 0.205, 0.2527], ["O", 0.5864, 0.9088, 0.6582], ["O", 0.3241, 0.5399, 0.0683], ["Si", 0.6794, 0.0089, 0.6775], ["O", 0.9206, 0.0843, 0.2706], ["O", 0.5148, 0.7033, 0.0358], ["Al", 0.877, 0.6993, 0.247], ["O", 0.0383, 0.2439, 0.447], ["O", 0.143, 0.4488, 0.4698], ["Si", 0.3927, 0.0345, 0.9884], ["O", 0.2976, 0.7149, 0.2095], ["O", 0.3449, 0.7002, 0.9097], ["O", 0.6385, 0.6926, 0.2247], ["Si", 0.6596, 0.0467, 0.31], ["O", 0.0612, 0.1864, 0.6856], ["O", 0.5445, 0.0146, 0.3685], ["Si", 0.9941, 0.1107, 0.9813], ["O", 0.0624, 0.388, 0.823], ["N", 0.7416, 0.0429, 0.5605]]}, "run_times": ["r²SCAN and HSE06 on the channel's crystal in our DFT code (8 atoms): 8 s on 16 vCPUs (Intel Xeon).", "melt, quench and vibrations of the glass with PET-MAD, 6 runs (117 atoms): 2,857 to 3,039 s each on 4 vCPUs (AMD EPYC).", "r²SCAN relaxation of the glass in our DFT code, 6 runs (117 atoms): 100 to 266 s each on 16 vCPUs (AMD EPYC, Intel Xeon).", "levels of the glass in our DFT code, once with HSE06 and twice with dielectric-dependent PBE0, 6 runs (117 atoms): 205 to 927 s each on 16 vCPUs (AMD EPYC, Intel Xeon).", "melt and quench of the insulator on the channel with PET-MAD, 10 runs (291 atoms): 1,005 to 1,940 s each on 16 vCPUs (AMD EPYC, Intel Xeon).", "r²SCAN relaxation of the stack in our DFT code, 10 runs (387 atoms): 140 to 249 s each on 16 vCPUs (AMD EPYC, Intel Xeon)."]}